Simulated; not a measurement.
{"formula": "Rb2ZnNp2S6", "space_group": "C2/m", "property": "effective masses", "method": {"name": "r²SCAN+rVV10 without spin–orbit coupling or phonons, as the bare bands' conductivity masses, averaged over each edge's carriers at 300 K", "program": "The DFT code and BoltzTraP2 26.3.1"}, "notes": ["A carrier's mass is the harmonic mean over directions.", "The distance to the next band is the least at one k-point, among the states within 0.1 eV of the edge.", "The masses are averaged over magnetic domains.", "The moments are held in their order, which a real crystal may have lost at 300 K. Another order, even of nearly the same energy, can halve or double a heavy mass.", "Values are capped at 50 mₑ. A heavier mass is only rough, and the interpolation's noise can make it far too light.", "In reality an actinide's 5f bands are much changed by spin–orbit coupling and by correlation, which are left out, so the figures for any edge that is made of them are only a rough guide.", "The remaining notes are on the crystal's structure and ground state.", "A partly filled 5f shell has several states in r²SCAN, and a calculation can end in one that is up to 0.1 eV per atom above the lowest, with another gap and another ranking of the magnetic orders.", "The ground state's moments on neptunium are the spins alone, without the orbital moments that spin–orbit coupling brings. The real moments on neptunium, and their order, may be quite different, or they may vanish.", "r²SCAN puts the filled 5f levels of neptunium too high and the empty ones too low, so the real gap may be much wider than r²SCAN's.", "With spin–orbit coupling a gap in r²SCAN+rVV10 is usually too narrow, so it needn't be nearer the real one than the gap without.", "r²SCAN+rVV10 can choose the wrong magnetic order, or give one to a crystal that really has none."], "caution": "Some of these results are doubtful; see the notes after them.", "values": {"electron_mass_mₑ": 8.9, "electron_masses_by_direction_mₑ": {"along b": 4.0, "along a": 12, "normal to the ab plane": "over 50"}, "electron_density_of_states_mass_mₑ": 9.4, "effective_density_of_conduction_states_at_300_K_per_cm3": 7.2e+20, "distance_to_the_next_conduction_band_of_its_spin_eV": 0.03, "hole_mass_mₑ": 26, "hole_masses_by_direction_mₑ": {"along b": 14, "along a": 24, "normal to the ab plane": "over 50"}, "hole_density_of_states_mass_mₑ": 13, "effective_density_of_valence_states_at_300_K_per_cm3": 1.2e+21, "distance_to_the_next_valence_band_of_its_spin_eV": 0.08}, "structure": {"cell": {"a": 6.666, "b": 12.107, "c": 8.09, "beta": 105.84}, "sites": [["Rb", "4g", 0, 0.1572, 0], ["Zn", "2c", 0, 0, 0.5], ["Np", "4h", 0, 0.3342, 0.5], ["S", "4i", 0.2433, 0, 0.3315], ["S", "8j", 0.2334, 0.1738, 0.6921]], "relaxed_in": "r²SCAN+rVV10", "starting_structure": "a calculated one from the Alexandria database"}, "ground_state": {"method": "r²SCAN+rVV10", "program": "dft", "energy_above_hull_meV_per_atom": 88, "magnetic_order": "antiferromagnetic"}, "notes_on_the_results": {"notes": ["Electrons: 4.01 mₑ along b, 11.5 along a and 4300 normal to the ab plane, with a harmonic mean of 8.91. Their density-of-states mass, with all bands and valleys, is 9.35 mₑ. At the edge's own wavevector, the next band of its spin lies 0.08 eV higher. Among the states within 0.1 eV of the edge, that vertical distance falls to about 0.03 eV.", "Holes: 14.1 mₑ along b, 23.9 along a and 400 normal to the ab plane, with a harmonic mean of 26.0. Their density-of-states mass, with all bands and valleys, is 13.2 mₑ. At the edge's own wavevector, the next band of its spin lies 0.23 eV lower. Among the states within 0.1 eV of the edge, that vertical distance falls to about 0.08 eV.", "The gap of these bands, 1.09 eV, is well under HSE06's, 2.46, so their edges may be other states than the real ones, or have other shapes.", "The magnetic cell is twice as large as the crystal's primitive cell. That folds the bands, so the next band can be the same one, brought from another wavevector."], "on_the_method": {"known_error": "We have no test on magnets or on bands as narrow as its electrons' and holes', whose masses depend strongly on the functional, and whose real carriers often hop as small polarons."}}, "run_times": {"this_property": ["r²SCAN+rVV10 single point with band energies, 5 runs (22 atoms, 96 k-points, spin-polarised): from 8.8 min (bands at 320 k-points) to 29 min (bands at 303 k-points) on 16 vCPUs, summing to 79 min.", "BoltzTraP2, band interpolation and Boltzmann transport (22 atoms, 22 bands, 309 irreducible k-points): 7 s on 4 vCPUs (AMD EPYC).", "Together these used 21 vCPU-hours."]}}